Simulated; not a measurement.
{"formula": "ZnTi(BO3)2", "space_group": "P2_1/c", "property": "Bader charges", "method": {"name": "r²SCAN, with Bader's analysis of the density", "program": "our DFT code", "known_error": "In our tests on over 100 crystals, our DFT code's and VASP's mean charges of an element differed by 0.01 e in the median, and by about 0.3 e at most, in perchlorates, where our DFT code's match a calculation with all the electrons."}, "notes": ["A Bader charge is not an oxidation state: in a salt it's usually smaller, and in an alloy it also counts how the atoms share the space.", "Our own script averages the atoms' charges, and gives any maximum of the density on a bond between two like atoms of a non-metal or metalloid to those atoms.", "The remaining notes are on the crystal's structure and ground state.", "In a wide-gap oxide of Ti, V, Nb, Ta, Mo or W, the gap in r²SCAN is typically 0 to 15% below the measured edge of absorption, by our tests."], "structure": {"cell": {"a": 4.433, "b": 5.65, "c": 8.614, "beta": 119.54}, "sites": [["Zn", "2a", 0, 0, 0], ["Ti", "2d", 0.5, 0, 0.5], ["B", "4e", 0.2483, 0.1294, 0.7472], ["O", "4e", 0.0642, 0.6735, 0.904], ["O", "4e", 0.2742, 0.1959, 0.9081], ["O", "4e", 0.4766, 0.5385, 0.7628]], "relaxed_in": "r²SCAN", "starting_structure": "a calculated one from the Open Quantum Materials Database"}, "values": {"mean_charges_e": {"Zn": 1.44, "Ti": 2.42, "B": 2.43, "O": -1.45}, "mean_basin_volumes_Å3": {"Zn": 8.8, "Ti": 6.8, "B": 1.4, "O": 12.6}}, "ground_state": {"method": "r²SCAN", "program": "our DFT code", "energy_above_hull_meV_per_atom": 72, "magnetic_order": "none"}, "run_times": {"this_property": ["Our DFT code, r²SCAN single point with Bader charges (20 atoms, 210 k-points): 14 s on 16 vCPUs (AMD EPYC)."]}}